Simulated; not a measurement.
{"formula": "C15H14Br2O4", "space_group": "P-1", "property": "band gap", "method": {"name": "HSE06, without phonons or spin–orbit coupling, but for the values that name the coupling", "program": "dft", "known_error": ""}, "notes": ["HSE06's band edges were sought on its k-mesh, at points where the ground state's bands lie at or near their edges, and where its own levels pointed to a narrower gap. So a place that symmetry doesn't fix is usually taken from those bands, and is only rough.", "Coordinates of k are in the reciprocal axes of the conventional cell."], "structure": {"cell": {"a": 6.926, "b": 8.424, "c": 13.099, "alpha": 104.62, "beta": 92.72, "gamma": 104.07}, "sites": [["C", "2i", 0.0725, 0.283, 0.0856], ["C", "2i", 0.2027, 0.8142, 0.1829], ["C", "2i", 0.2368, 0.6448, 0.6097], ["C", "2i", 0.2428, 0.3653, 0.4893], ["C", "2i", 0.2475, 0.5383, 0.5084], ["C", "2i", 0.2519, 0.8118, 0.6221], ["C", "2i", 0.2618, 0.2717, 0.3898], ["C", "2i", 0.2706, 0.6114, 0.4235], ["C", "2i", 0.2735, 0.8883, 0.5348], ["C", "2i", 0.2882, 0.3492, 0.3064], ["C", "2i", 0.2926, 0.5203, 0.3218], ["C", "2i", 0.2954, 0.3095, 0.1186], ["C", "2i", 0.3333, 0.6099, 0.2369], ["C", "2i", 0.3818, 0.1954, 0.0347], ["C", "2i", 0.4012, 0.4988, 0.1413], ["H", "2i", -0.0002, 0.1468, 0.0623], ["H", "2i", -0.0002, 0.3447, 0.15], ["H", "2i", 0.0605, 0.8409, 0.1655], ["H", "2i", 0.0531, 0.3346, 0.0184], ["H", "2i", 0.2202, 0.5911, 0.6768], ["H", "2i", 0.2253, 0.3056, 0.5537], ["H", "2i", 0.2886, 0.8147, 0.1146], ["H", "2i", 0.2889, 0.9132, 0.2519], ["H", "2i", 0.2586, 0.1389, 0.3754], ["H", "2i", 0.2957, 0.0636, 0.0218], ["H", "2i", 0.3709, 0.2298, 0.96], ["H", "2i", 0.376, 0.5407, 0.0707], ["H", "2i", 0.4521, 0.7277, 0.2696], ["H", "2i", 0.4623, 0.7943, 0.9406], ["O", "2i", 0.1571, 0.653, 0.2045], ["O", "2i", 0.2766, 0.7777, 0.4371], ["O", "2i", 0.287, 0.035, 0.5377], ["O", "2i", 0.3165, 0.2509, 0.2125], ["Br", "2i", 0.2435, 0.9587, 0.7556], ["Br", "2i", 0.3033, 0.4568, 0.8339]], "relaxed_in": "r²SCAN+rVV10", "starting_structure": "a measured one from the Crystallography Open Database"}, "values": {"band_gap_eV": 3.39, "gap_type": "indirect", "valence_top_at": "near k = (0.22, 0.2, 0.22)", "conduction_bottom_at": "zone-boundary point k = (0.5, −0.5, 0.5)", "least_direct_gap_eV": 3.43, "least_direct_gap_at": "zone-boundary point k = (0, 0.5, 0)", "band_gap_with_spin_orbit_eV": 3.39}, "ground_state": {"method": "r²SCAN+rVV10", "program": "dft", "energy_above_hull_meV_per_atom": 236, "band_gap_eV": 2.69, "magnetic_order": "none"}, "notes_on_the_results": {"notes": ["Spin–orbit coupling doesn't change the gap in r²SCAN on this structure, and so is taken not to change HSE06's.", "The remaining notes are on the crystal's structure and ground state.", "Its volume ends 6% smaller than in the measured structure from which it began. The calculation leaves out thermal and zero-point expansion."]}, "run_times": {"this_property": ["HSE06 single point with band energies (70 atoms, 12 k-points, bands at 8 k-points): 45 s on 32 vCPUs (Intel Xeon).", "r²SCAN single point, 2 runs (70 atoms): 17 s (18 k-points) and 27 s (64 k-points) on 16 vCPUs (Intel Xeon).", "r²SCAN single point with band energies, 2 runs (70 atoms, 18 k-points): 26 s (bands at 95 k-points) and 40 s (bands at 60 k-points) on 16 vCPUs.", "r²SCAN+SOC single point with band energies (70 atoms, 18 k-points, with a search for the band edges over many further k-points): 74 s on 16 vCPUs (Intel Xeon).", "Together these used 73 vCPU-minutes.", "Of these, the runs added for a study of the band edges with spin–orbit coupling (methods run: r²SCAN, r²SCAN+SOC) used 49 vCPU-minutes.", "A calculation may also rest on runs that weren't added for it."]}}